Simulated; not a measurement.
{"formula": "Pb3ZrTi2O9", "space_group": "Pmm2", "property": "point defect", "of": {"defect": "Mn on Zr's site"}, "method": {"name": "r²SCAN supercell at one k-point, searched from several starting structures in PBEsol, corrected for its size, and set against HSE06's band edges", "program": "VASP 6.6.1, with our DFT code for the band edges and the permittivity, and pydefect 0.10.1 for the correction", "known_error": "Twenty-nine levels of Ti to Cu, nearly all in tetrahedral semiconductors, were 0.2 eV from measured ones on average, but both in gaps of over 3.5 eV were 0.8 too high; formation energies were 0.5 eV off for Schottky and Frenkel pairs, nearly all in halides, and a like calculation of neutral oxygen vacancies was 0.8 eV off."}, "notes": ["Charges from +3 to −3 were calculated, in a supercell of 90 atoms whose images lie 9.6 Å apart. There, at one mean-value k-point, away from Γ, VASP relaxed 40 defect structures with PBEsol, and then, with r²SCAN, the best at each charge that the defect held. A relaxation stops, often at its first step in the second functional, once it is predicted to gain under 4 meV more in the first or 8 meV in the second, and that gain is counted. One that runs out of steps may have up to 50 meV left. The size correction (after Kumagai and Oba) uses a static permittivity of 18 to 131 by axis.", "The remaining notes are on the crystal's structure and ground state.", "The gap in r²SCAN is typically 20 to 30% too narrow, by our tests."], "caution": "Some of these results are doubtful; see the notes after them.", "values": {"host_band_gap_eV": 3.39, "stable_charges": [1, 0, -1, -2], "further_charges_may_be_stable": true, "transition_levels": [{"charges": "+1/0", "above_valence_band_eV": 0.26, "below_conduction_band_eV": 3.13}, {"charges": "0/-1", "above_valence_band_eV": 1.68, "below_conduction_band_eV": 1.71}, {"charges": "-1/-2", "above_valence_band_eV": 2.27, "below_conduction_band_eV": 1.12}], "formation_energy_with_fermi_level_at_valence_band_top_eV": {"+1": 0.03, "0": 0.28, "-1": 1.96, "-2": 4.23}, "formation_energy_with_fermi_level_in_mid_gap_eV": 0.27, "growth_for_these_energies": {"favours_the_defect": "most", "chemical_potentials_from_elements_at_0_K_eV": {"Mn": -4.15, "Zr": -9.03}, "in_equilibrium_with": ["the phases into which the crystal would decompose, in its place", "solid PbO from the Materials Project", "solid ZrO₂ from the Materials Project", "solid PbMnO₃ from Alexandria"]}, "unpaired_electrons": {"+1": 2, "0": 3, "-1": 4, "-2": 5}, "capture_of_a_carrier": {"charge_before": 0, "captures": "electron", "zero_phonon_line_eV": 1.71, "relaxation_energy_eV": 1.14, "mean_phonon_energy_meV": 60, "huang_rhys_factor": 18.9, "classical_barrier_to_nonradiative_capture_eV": 0.07, "emission_peak_if_radiative_eV": null, "emission_width_at_300_K_eV": null}}, "structure": {"cell": {"a": 3.965, "b": 11.792, "c": 4.367}, "sites": [["Pb", "1a", 0, 0, 0], ["Pb", "2g", 0, 0.3251, 0.0011], ["Zr", "1d", 0.5, 0.5, 0.5586], ["Ti", "2h", 0.5, 0.1622, 0.5511], ["O", "1b", 0, 0.5, 0.6613], ["O", "1c", 0.5, 0, 0.6529], ["O", "1d", 0.5, 0.5, 0.1114], ["O", "2g", 0, 0.1625, 0.6438], ["O", "2h", 0.5, 0.163, 0.1517], ["O", "2h", 0.5, 0.3231, 0.6486]], "relaxed_in": "r²SCAN", "starting_structure": "a calculated one from the Materials Project"}, "ground_state": {"method": "r²SCAN", "program": "our DFT code", "energy_above_hull_meV_per_atom": 23, "magnetic_order": "none"}, "notes_on_the_results": {"notes": ["Aligned by the mean electrostatic potential, HSE06's valence-band top lies 0.39 eV below r²SCAN's, and its conduction-band bottom 0.54 eV above r²SCAN's, whose gap is 2.46 eV with the supercell's settings. These values leave out spin–orbit coupling, which narrows the ground state's gap by 0.02 eV. Unless it is said below, a deep level stays put while those edges move, so its depth changes by that edge's shift.", "At a charge of +1, with two unpaired electrons and 83% of the atoms' spin on one Mn, it has 5 O at 1.68 to 1.97 Å, where Zr had 5 O at 1.95 to 2.12 Å. At a charge of 0, with three unpaired electrons and 93% of the atoms' spin on one Mn, it has 5 O at 1.77 to 1.98 Å, where Zr had 5 O at 1.95 to 2.12 Å. At a charge of −1, with four unpaired electrons and 94% of the atoms' spin on one Mn, it has 5 O at 1.88 to 2.18 Å, where Zr had 5 O at 1.95 to 2.12 Å. At a charge of −2, with five unpaired electrons and 93% of the atoms' spin on one Mn, it has 5 O at 2.00 to 2.22 Å, where Zr had 5 O at 1.95 to 2.12 Å.", "These energies put the crystal 23 meV per atom above its competing phases of other formulas, which is within the functional's error, so it is taken as level with them, which narrows the chemical potentials' range or fixes them.", "At a charge of 0 the defect can capture an electron from the conduction-band bottom, which frees 1.71 eV. The atoms then move, by 3.0 amu^½ Å in mass-weighted distance, and give 1.14 eV to phonons, so the emission peaks at 0.57 eV. Of that relaxation, 0.27 eV is the correction for the cell's size, mostly for the ions' polarisation beyond it. The motion and its forces are only those within the cell. By the forces that set off that motion, the phonons' mean energy is 60 meV, and so the Huang–Rhys factor is 19. That makes the band 0.62 eV wide at half its height in the cold, and 0.68 eV at 300 K. The two states' parabolas cross 0.07 eV up, which is the classical barrier to capture without light. Any error in HSE06's gap passes into these energies. Stiff modes rule the phonons' mean energy, so the Huang–Rhys factor is a lower bound. This isn't the light of a transition within Mn's own d or f shells, which wasn't calculated. By these energies so much of what the capture frees goes to phonons that it would hardly give light, so its peak and width are only for information. The electron is taken from its band's edge, though by this method it first traps itself in this crystal, by 0.26 eV, which would lower the zero-phonon line by as much. In our tests in GaN, this method's emission peaks were 0.15 to 0.9 eV too low.", "Where Mn has a partly filled d or f shell, its levels are less sure, since r²SCAN misplaces such a shell. At a charge of +3 a state with two unpaired electrons lay lowest in PBEsol, but had some of its charge in a band. So the one that was kept, with no unpaired electrons, may be an excited state, and that charge more stable than it seems.", "These numbers aren't settled, and are only for information. With the Fermi level at the valence-band top, the formation energy came out at 1.27 eV at a charge of +3 and 0.66 eV at +2.", "With the Fermi level at the valence-band top, the formation energy is 9.89 eV at a charge of −3. By these runs that charge is never stable, and in a larger cell the defect may not keep it.", "O₂ is taken as no richer than at 1000 K and 1 bar, and all else is at 0 K. With the Fermi level less than 1.43 eV below the conduction-band bottom its energy is below zero, so it would form until it had pushed the Fermi level back.", "The level (+1/0) lies inside r²SCAN's own valence band, and would leave the gap if it moved with that edge to HSE06's. Only the nearest neighbours are listed, so longer bonds may be left out. In such a compound of Pb and Ti, HSE06's gap may be too wide as well as too narrow, and the levels' depths err with it. The edges' error also passes into the formation energies of charged states, and of those with a shallow or localised carrier.", "Another form of this crystal is 2 meV per atom lower, so this one may be unstable to a distortion that this supercell can't hold."]}, "run_times": {"this_property": ["Our DFT code, r²SCAN single point (15 atoms, 50 k-points): 11 s on 4 vCPUs (AMD EPYC).", "Our DFT code, HSE06 single point with band energies (15 atoms, 50 k-points, bands at 5 k-points): 1.9 min on 16 vCPUs (AMD EPYC).", "Our DFT code, r²SCAN single point with band energies (15 atoms, 96 k-points, bands at 4 k-points): 15 s on 4 vCPUs (AMD EPYC).", "Our DFT code, r²SCAN DFPT Γ-point phonons, permittivity and Born charges with their ground state (15 atoms, 72 k-points, further k-points of its own for the field's response): 53 s on 16 vCPUs (AMD EPYC).", "Our DFT code, r²SCAN DFPT Γ-point phonons with their ground state (15 atoms, 288 k-points): 2.2 min on 16 vCPUs (AMD EPYC).", "pydefect, finite-size charge corrections, 45 runs: 2 to 4 s each on 4 vCPUs, summing to 2.4 min.", "Its runs, timed or not, include those on the perfect crystal, and any on an element, but not those behind its hull of competing phases."]}}